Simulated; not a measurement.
{"formula": "Sc2Rh5Te", "space_group": "Pbam", "property": "electric field gradients and quadrupole couplings", "method": {"name": "r²SCAN", "program": "dft", "known_error": "In our tests on 74 crystals, 83 quadrupole couplings of various elements lay typically 10% from the measured ones, and within 25% four times in five, though small ones can be far off."}, "notes": ["The gradients are for atoms at rest. Vzz is the tensor's principal value of largest size. A coupling is the size of eQVzz/h, for the isotope's tabulated quadrupole moment Q (Stone, IAEA, INDC(NDS)-0833, 2021). A site's number counts its element's sites in the structure's order.", "Spin–orbit coupling is left out, which can move the gradients at and beside Te. In our tests it moved some heavy elements' by next to nothing, and Bi's in Bi₂Se₃ by over half."], "caution": "Some of these results are doubtful; see the notes after them.", "structure": {"cell": {"a": 5.567, "b": 10.93, "c": 4.098}, "sites": [["Sc", "4g", 0.1801, 0.1428, 0], ["Rh", "2b", 0, 0, 0.5], ["Rh", "4g", 0.2028, 0.3867, 0], ["Rh", "4h", 0.058, 0.7462, 0.5], ["Te", "2d", 0, 0.5, 0.5]], "relaxed_in": "r²SCAN", "starting_structure": "a guess, made by putting other elements into another crystal's structure, and relaxing or resizing it with learned potentials"}, "values": {"sites": {"Sc": {"Vzz_1e21_V_per_m2": -1.63, "asymmetry": 0.38, "Vzz_axis": "at 41° to its shortest bond (to Rh)", "isotope": "45Sc", "quadrupole_coupling_size_MHz": 8.66, "highest_NQR_line_MHz": 1.83}, "Rh1": {"Vzz_1e21_V_per_m2": 6.08, "asymmetry": 0.42}, "Rh2": {"Vzz_1e21_V_per_m2": 3.02, "asymmetry": 0.26}, "Rh3": {"Vzz_1e21_V_per_m2": -3.33, "asymmetry": 0.11}, "Te": {"Vzz_1e21_V_per_m2": 9.51, "asymmetry": 0.5}}}, "ground_state": {"method": "r²SCAN", "program": "dft", "energy_above_hull_meV_per_atom": 0, "magnetic_order": "none"}, "notes_on_the_results": {"notes": ["At Rh1, Rh2, Rh3 and Te, a coarser mesh of k-points may change the gradient by up to a quarter, or by 0.04 × 10²¹ V/m² where it is small."]}, "run_times": {"this_property": ["r²SCAN single point with electric field gradients, 2 runs (16 atoms): 16 s (378 k-points) and 23 s (704 k-points) on 16 vCPUs (AMD EPYC)."]}}